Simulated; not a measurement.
{"formula": "GdV6Sn6", "space_group": "P6/mmm", "property": "Mössbauer parameters", "of": {"nucleus": "155Gd"}, "method": {"name": "r²SCAN", "program": "dft", "known_error": "In our tests its isomer shifts missed 17 measured ones by 0.02 mm/s on average, of a range of 0.7."}, "notes": ["The parameters are for atoms at rest. Velocities are for the γ ray of 86.5 keV. The coupling is eQVzz, for the ground level's tabulated quadrupole moment Q of +1270 mb (Stone, IAEA, INDC(NDS)-0833, 2021).", "The isomer shift is against a source in SmPd₃, from the density at the nucleus by a straight line that is fitted to the measured shifts of 17 sites. Thirteen of those sites are in closely related silicides, and none is in an oxide. In our tests on three metals, Vzz was 0.4 to 1.6 times the measured one.", "Spin–orbit coupling is left out, which can move the gradients at and beside Gd and Sn. In our tests it moved some heavy elements' by next to nothing, and Bi's in Bi₂Se₃ by over half.", "The gradients are those of the magnetic state, whose order, uneven filling of the orbitals or slight distortion can give a site a gradient or an asymmetry that the structure's symmetry forbids.", "The remaining notes are on the crystal's structure and ground state.", "r²SCAN can give a metal moments that are too large, or that the real one lacks, and can choose the wrong order.", "r²SCAN's large moments on V made several metals' volumes over 5% too large in our tests."], "caution": "The crystal's structure or ground state is in some doubt; see the notes after the results.", "values": {"sites": {"Gd": {"isomer_shift_mm_per_s": 0.55, "quadrupole_coupling_mm_per_s": 1.13, "Vzz_1e21_V_per_m2": 2.57, "asymmetry": 0.12, "Vzz_axis": "at right angles to c"}}}, "structure": {"cell": {"a": 5.578, "c": 9.249}, "sites": [["Gd", "1a", 0, 0, 0], ["V", "6i", 0.5, 0, 0.2479], ["Sn", "2c", "1/3", "2/3", 0], ["Sn", "2d", "1/3", "2/3", 0.5], ["Sn", "2e", 0, 0, 0.3356]], "relaxed_in": "r²SCAN", "starting_structure": "a calculated one from the Open Quantum Materials Database"}, "ground_state": {"method": "r²SCAN", "program": "dft", "energy_above_hull_meV_per_atom": 0, "magnetic_order": "ferrimagnetic"}, "notes_on_the_results": {"notes": ["No hyperfine field is given, since in our tests at Eu and Gd its contact part was 3 to 8 times the whole measured field.", "The remaining notes are on the crystal's structure and ground state.", "In its magnetic order, a distortion strains the crystal by up to 0.6%, which is averaged out in the structure that is given."]}, "run_times": {"this_property": ["r²SCAN single point with electric field gradients, 2 runs (13 atoms, spin-polarised): 75 s (360 k-points) and 2.5 min (864 k-points) on 16 vCPUs (AMD EPYC)."]}}